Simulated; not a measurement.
{"formula": "LiGaTe2", "space_group": "I-42d", "property": "an insulator's quasiparticle gap, as photoemission measures it", "method": {"name": "G₀W₀, starting from the crystal as relaxed in r²SCAN+rVV10", "program": "dft", "settings": {"start": "PBE"}, "as_run": ["G₀W₀ from PBE, by the DFT code, on the structure that r²SCAN+rVV10 relaxed in the DFT code, with the screening's full dependence on frequency and without spin–orbit coupling or phonons."], "by_quantity": ["band gap, least direct gap: G₀W₀ from PBE"], "in_general": "One step of many-body perturbation theory corrects a starting functional's band edges for screened exchange and correlation. Excitons, phonons and spin–orbit coupling, which usually lower absorption edges, are left out. Started from r²SCAN it averaged 0.1 eV above 24 simple solids' measured gaps, and started from HSE06 0.3, scattering by 0.2. From r²SCAN, shallow filled d levels left gaps too narrow, by 1.4 eV in CuCl and 0.5 in ZnO, probably partly because our basis is incomplete. The DFT code calculates the quasiparticle levels. Our own scripts extrapolate them in plane waves and k-points, interpolate the corrections onto the crystal's denser bands, and for heavy atoms may estimate spin–orbit coupling from its effect in r²SCAN.", "caveats": ["One step of GW depends on its start. From PBE it usually leaves gaps too narrow, most with shallow filled d levels, or where it more than doubles PBE's gap."]}, "notes": ["G₀W₀ from PBE, by the DFT code, on the structure that r²SCAN+rVV10 relaxed in the DFT code, with the screening's full dependence on frequency and without spin–orbit coupling or phonons."], "structure": {"cell": {"a": 6.335, "c": 11.754}, "sites": [["Li", "4a", 0, 0, 0], ["Ga", "4b", 0, 0, 0.5], ["Te", "8d", 0.2654, 0.25, 0.125]], "relaxed_in": "r²SCAN+rVV10", "starting_structure": "a calculated one from the Materials Project"}, "values": {"band_gap_by_G₀W₀_from_PBE_in_eV": 2.74, "least_direct_gap_by_G₀W₀_from_PBE_in_eV": 2.78, "excess_of_the_least_direct_gap_over_the_band_gap_by_G₀W₀_from_PBE_in_eV": 0.04}, "notes_on_the_results": {"notes": ["Band gap by G₀W₀: 2.74 eV, indirect, from Γ to the zone-boundary point k = (0, 0, 1). The least direct gap is 2.78 eV, at Γ. Other k-points, in another valley or along a flat band, lie so near an edge in energy that whether the gap is direct is too close to tell. Taken at face value, the conduction band is 0.03 eV higher at the zone-boundary point k = (0.5, 0.5, 0) than at the zone-boundary point k = (0, 0, 1). Here k is in the reciprocal axes of the conventional cell.", "In PBE, G₀W₀'s two edge states lie 1.76 eV apart. With bare exact exchange in place of PBE's exchange and correlation they would lie 7.3 eV apart, so screening takes back 4.5 eV. The quasiparticles' weights Z are 0.76 at the top and 0.78 at the bottom.", "Convergence: 32 k-points, with the screening and the empty bands cut off at 100 eV, give an unconverged 2.64 eV. Extrapolating the mesh, from 16 and 32 points, changes that by +0.03 eV. Extrapolating the basis, by runs with harder PAW files and cutoffs of up to 260 eV on a coarser mesh, and by a remainder that is fitted to higher cutoffs in small cells, changes it by +0.07 eV. The numerical error is about ±0.06 eV, mostly from the basis.", "Spin–orbit coupling narrows r²SCAN's gap by 0.22 eV."], "on_the_method": {"caveats": ["The numerical error is about ±0.06 eV, mostly from the basis."], "uncertainty_of_the_calculation": {"band gap": "0.06 eV"}}}, "run_times": {"this_calculation": ["G₀W₀@PBE quasiparticle energies with their ground state, 5 runs (8 atoms): from 34 s (4 k-points, 583 bands, 100 eV screening cutoff) to 7.3 min (4 k-points, 1,191 bands, 165 eV screening cutoff) on 4 vCPUs (AMD EPYC), summing to 18 min.", "G₀W₀@PBE quasiparticle energies with their ground state (8 atoms, 4 k-points, 2,301 bands, 260 eV screening cutoff): 4.8 min on 16 vCPUs (AMD EPYC).", "r²SCAN+rVV10 single point with band energies (8 atoms, 36 k-points, bands at 5 k-points): 6 s on 4 vCPUs (Intel Xeon 6975P-C).", "r²SCAN single point, 2 runs (8 atoms): 9 s (36 k-points) and 10 s (200 k-points) on 4 vCPUs.", "r²SCAN single point with band energies, 3 runs (8 atoms, 36 k-points): from 6 s (bands at 2 k-points) to 13 s (bands at 49 k-points) on 4 vCPUs, summing to 29 s.", "r²SCAN+SOC single point with band energies (8 atoms, 36 k-points, with a search for the band edges over many further k-points): 4 s on one H100 GPU.", "Together these used 2.5 vCPU-hours and 4 s of an H100."]}}